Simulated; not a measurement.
{"material": "amorphous Ni₆₀B₂₅Fe₁₅", "nominal_atomic_percent": {"B": 25.0, "Fe": 15.0, "Ni": 60.0}, "how_its_cells_were_made": "The learned potential PET-OMat-S 1.0 cooled 6 melts of about 100 atoms (starting temperature 2600 to 2800 K) at 71 to 76 K/ps, with its pressure corrected to DFT's, to 45% of their starting temperature, and then to 300 K in a few ps. VASP, in r²SCAN at one k-point, with collinear spin from a ferromagnetic start, then relaxed each glass's atoms and volume at 0 K. So fast a quench leaves more disorder than a real glass has, and the composition may really crystallise or unmix.", "cell": "Number 1 of 6. One cell's values scatter about the glass's.", "atoms_in_the_cell": {"B": 24, "Fe": 15, "Ni": 59}, "structure": {"method": "A learned potential's quench, relaxed in r²SCAN by VASP.", "cubic_cell_side_angstrom": 9.79, "positions_angstrom": {"B": [[4.34, 7.29, 2.02], [3.59, 6.0, 6.93], [7.9, 6.71, 2.78], [4.8, 4.21, 2.49], [1.92, 0.33, 0.59], [6.09, 0.44, 1.38], [0.25, 3.1, 0.18], [2.06, 0.2, 6.1], [8.89, 3.43, 1.5], [5.84, 9.11, 9.72], [9.6, 9.27, 0.99], [0.74, 6.12, 0.63], [1.82, 6.48, 4.2], [5.27, 1.13, 4.85], [6.67, 7.97, 6.41], [4.37, 8.7, 8.62], [5.83, 3.3, 8.39], [8.25, 5.78, 8.04], [8.98, 8.72, 4.89], [4.73, 5.44, 1.18], [6.85, 3.96, 5.74], [9.23, 8.53, 8.84], [1.05, 3.34, 6.0], [5.33, 7.95, 3.53]], "Fe": [[4.13, 1.27, 0.56], [6.99, 3.94, 2.46], [5.02, 2.09, 2.75], [9.44, 4.99, 6.38], [6.29, 5.34, 8.72], [3.96, 5.05, 8.9], [6.04, 2.1, 6.66], [3.24, 8.17, 6.2], [8.97, 0.87, 3.91], [1.55, 9.33, 2.56], [8.79, 2.64, 5.81], [7.07, 5.81, 1.0], [3.64, 2.76, 5.69], [1.44, 6.56, 6.3], [0.15, 1.43, 1.67]], "Ni": [[1.56, 4.61, 9.44], [2.72, 0.07, 8.54], [8.73, 7.79, 6.62], [7.81, 9.7, 0.2], [7.53, 1.71, 2.01], [0.2, 6.6, 8.42], [5.06, 4.48, 6.79], [8.08, 2.6, 9.68], [7.09, 5.97, 6.46], [3.4, 3.75, 1.11], [8.95, 4.86, 9.67], [1.9, 1.86, 7.1], [2.25, 4.39, 7.2], [6.92, 2.33, 4.4], [3.95, 2.67, 8.31], [9.22, 5.32, 2.28], [6.61, 0.13, 3.44], [9.11, 3.15, 3.45], [8.9, 7.32, 0.83], [7.21, 7.63, 4.44], [6.05, 9.4, 7.69], [7.64, 3.79, 7.62], [7.78, 5.07, 4.35], [5.15, 7.15, 7.48], [3.09, 3.36, 3.56], [1.02, 4.58, 4.35], [9.78, 0.49, 6.16], [1.06, 8.65, 7.43], [5.79, 6.07, 2.95], [2.79, 6.36, 0.77], [4.07, 0.66, 6.74], [3.26, 7.83, 3.7], [3.46, 8.69, 0.72], [4.47, 9.55, 2.57], [5.68, 3.55, 0.56], [2.56, 1.55, 2.23], [3.17, 5.24, 5.18], [9.52, 6.74, 4.42], [1.18, 3.68, 1.95], [5.31, 4.15, 4.42], [2.89, 7.24, 8.37], [5.07, 6.58, 5.17], [1.27, 1.95, 4.57], [5.26, 8.96, 5.24], [0.21, 0.61, 9.05], [3.32, 5.6, 2.88], [0.14, 3.08, 8.0], [1.21, 8.66, 4.82], [1.24, 8.21, 0.13], [7.44, 0.09, 5.71], [8.09, 1.27, 7.7], [6.49, 8.16, 1.79], [7.39, 7.58, 8.68], [3.26, 0.58, 4.45], [1.16, 6.99, 2.42], [1.96, 2.19, 9.63], [6.07, 1.43, 9.18], [5.13, 7.14, 0.09], [8.89, 8.6, 2.82]]}}, "density": {"method": "The volume that VASP's r²SCAN gave after the learned potential's quench.", "known_error": "Against 31 measured amorphous metals it was 3% high on average, and its root-mean-square error in a change was 9%.", "g_per_cm3": 8.07}}